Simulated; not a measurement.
{"formula": "ZrNb2Ge2", "space_group": "P4/mbm", "property": "relaxed structure and formation energy", "method": {"name": "r²SCAN", "program": "dft", "known_error": "On alloys and other crystals with few anions or none in our tests, it missed measured formation enthalpies by 0.05 eV per atom and volumes by 1.5% on average. Its competing phases and elements may have used any of our builds. Put on one zero, their energies agreed within 0.13 meV per atom in nine of ten, but about one magnetic run in fifty ended in another state."}, "notes": ["A learned potential took the relaxation's first steps, and DFT finished it. No distortion of lower symmetry was looked for, except any that an order of spins or orbitals brings, so the crystal may be unstable against one.", "The hull is built from a list of measured and predicted phases of these elements, in the same method. Most of those were relaxed by a learned potential and then loosely by DFT, which in a few left the potential's cell as it was.", "In our tests the cohesive energies of 22 transition metals missed by 0.4 eV per atom on average, and a compound carries its elements' errors in proportion.", "The states at the Fermi level are averaged over about 0.1 eV.", "The formation energy is relative to ω-Zr (lower in r²SCAN than its usual form), bcc Nb and diamond Ge.", "Our list of phases has no other structure of this formula, so none was compared."], "structure": {"cell": {"a": 7.02, "c": 3.555}, "sites": [["Zr", "2a", 0, 0, 0], ["Nb", "4h", 0.1682, 0.6682, 0.5], ["Ge", "4g", 0.3702, 0.8702, 0]], "relaxed_in": "r²SCAN", "before_relaxation": {"source": "a calculated one from the Alexandria database", "space_group": "P4/mbm", "cell": {"a": 7.06, "c": 3.568}, "sites": [["Zr", "2a", 0, 0, 0], ["Nb", "4h", 0.168, 0.668, 0.5], ["Ge", "4g", 0.3694, 0.8694, 0]]}}, "values": {"formation_energy_eV_per_atom": -0.626, "energy_above_hull_meV_per_atom": 99, "cohesive_energy_eV_per_atom": 5.89, "band_gap_eV": 0.0, "states_at_fermi_level_per_eV_per_atom": 0.26, "unenhanced_sommerfeld_coefficient_mJ_per_K2_per_mol_of_atoms": 0.61, "density_g_per_cm3": 8.01, "volume_Å3_per_atom": 17.52, "magnetic_order": "none", "dimensions_of_bonding": 3, "is_polar": false, "nearest_neighbours_Å": {"Ge–Ge": 2.58, "Nb–Ge": 2.68, "Zr–Ge": 2.75}, "neighbours": {"Zr": "4 Ge at 2.75 Å, 8 Nb at 3.16 Å and 2 Zr at 3.56 Å", "Nb": "6 Ge (2 at 2.68 and 4 at 2.76 Å), 4 Zr at 3.16 Å and 1 Nb at 3.34 Å", "Ge": "1 Ge at 2.58 Å, 6 Nb (2 at 2.68 and 4 at 2.76 Å) and 2 Zr at 2.75 Å"}, "lowest_mixture_of_other_formulas": [{"formula": "Zr2Nb3Ge4", "space_group": "Pnma", "share_of_atoms": 0.514, "formation_energy_eV_per_atom": -0.776, "structure_is_from": "the Materials Project"}, {"formula": "ZrNbGe", "space_group": "I4/mmm", "share_of_atoms": 0.257, "formation_energy_eV_per_atom": -0.777, "structure_is_by_analogy": true}, {"formula": "Nb5Ge3", "space_group": "I4/mcm", "share_of_atoms": 0.229, "formation_energy_eV_per_atom": -0.555, "structure_is_from": "Alexandria"}], "energy_above_that_mixture_meV_per_atom": 99}, "notes_on_the_results": {"notes": ["No lower state came from starting with parallel spins.", "It has no gap, as the valence and conduction bands overlap, by at least 0.57 eV."]}, "run_times": {"relaxation_and_ground_state": ["The learned potential PET-MAD, first guess at the structure, which DFT may not use (10 atoms): 7 s on 4 vCPUs (AMD EPYC).", "r²SCAN single point, 5 runs (10 atoms): from 6 s (180 k-points, light settings) to 16 s (504 k-points) on 4 vCPUs (Intel Xeon), summing to 58 s.", "r²SCAN relaxation (10 atoms, 216 k-points, 4 steps): 18 s on 4 vCPUs (Intel Xeon).", "r²SCAN single point with band energies, 2 runs (10 atoms, 252 k-points): 8 s (bands at 148 k-points) and 11 s (bands at 418 k-points) on 16 vCPUs (Intel Xeon).", "r²SCAN single point with band energies, 2 runs (10 atoms, 252 k-points): 13 s (bands at 22 k-points) and 20 s (bands at 33 k-points) on 4 vCPUs (Intel Xeon).", "Together these used 13 vCPU-minutes."]}}